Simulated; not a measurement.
{"material": "GaSe on WSeTe", "family": "stacked monolayers of unlike semiconductors", "design": {"first": "WSeTe", "second": "GaSe"}, "what": "The band offsets of one monolayer on another. The barrier for an electron is the second sheet's conduction edge less the first's, and for a hole the first's valence edge less the second's. Where a sheet's two faces are of different elements, the one named last faces the other sheet. A polar sheet's free structure may be given either way up. No sheet's stability was tested. Structures are Cartesian, in Å.", "method": "Each free sheet is relaxed in r²SCAN+rVV10 within its structure type, after a rough relaxation in PBEsol. Its band edges against the vacuum are HSE06's, with r²SCAN's shift by spin–orbit coupling. A slightly strained common cell, relaxed in r²SCAN+rVV10, adds the dipole that joining makes. It stands for a twisted or incommensurate stack, on which the spacing and binding depend. The sheets' mixing of states and screening of each other are left out, as are excitons, and an alloy is one ordered cell. All is in VASP, without spin polarisation.", "check_against_measurements": {"summary": "No barrier for electrons was scored against a measurement in this family. Five between dichalcogenides of Mo, W or Pt were missed by 0.07 eV on average (Baranowski 2017, Li 2021, Catanzaro 2023, Zhao 2024, Zhang 2025). The one that was found for another sheet, from MoS₂ into BN, is converted from two measurements for holes that disagree (Xing 2020, Huberich 2026), and the calculation is 1.3 eV under their mean. The barrier for holes failed its check, mostly through doubtful measurements that it missed by up to 2.8 eV, as from WSe₂ into SnS₂ (Zribi 2019). It was 0.4 to 0.5 eV too small into BN from three dichalcogenides (Ulstrup 2019, Sushko 2020, Magorrian 2022), and 0.4 too large from MoSe₂ into PbI₂ (Xiao 2020). From WS₂ into GaS it is 0.97 eV, against 0.58 for stoichiometric GaS and 0.92 for a sulphur-poor film (Lu 2021). The least change below is a guess from those misses. No binding energy was checked.", "properties": {"barrier for electrons": {"bar": "unchecked", "least_change_taken_as_resolved": "0.6 eV"}}, "failed": {"barrier for holes": "an error in a change of 1.12 eV, against a bar of 0.35 and 1.07 for predicting no change, mostly through three doubtful measurements among nine"}}, "caution": "Some of these results are doubtful; see the notes after them.", "first": {"name": "WSeTe", "formula": "WTeSe", "structure_type": "trigonal prisms, like MoS₂", "edges_against_the_facing_vacuum_eV": {"r2SCAN": {"valence": -4.731, "conduction": -3.255}, "HSE06": {"valence": -4.903, "conduction": -3.104}, "HSE06_with_spin_orbit_shift": {"valence": -4.648, "conduction": -3.154}}, "edges_in_this_cell's_zone": ["K", "K"], "gap_eV": 1.493, "least_direct_gap_eV": 1.493, "vacuum_rise_from_far_to_facing_side_eV": -0.772, "before_relaxing": {"symbols": ["Se", "W", "Te"], "cell": [[3.3667, 0.0, 0.0], [-1.68335, 2.915648, 0.0], [0.0, 0.0, 17.626594]], "positions": [[-0.0, 1.943765, 7.0], [0.0, 0.0, 8.681272], [-0.0, 1.943765, 10.626594]]}, "relaxed": {"symbols": ["Se", "W", "Te"], "cell": [[3.420132, 0.0, 0.0], [-1.710066, 2.961921, 0.0], [0.0, 0.0, 17.471381]], "positions": [[-0.0, 1.974614, 7.0], [-0.0, 0.0, 8.614194], [-0.0, 1.974614, 10.471381]]}}, "second": {"name": "GaSe", "formula": "GaSe", "structure_type": "like GaSe, with pairs of bonded cations", "edges_against_the_facing_vacuum_eV": {"r2SCAN": {"valence": -6.069, "conduction": -3.491}, "HSE06": {"valence": -6.356, "conduction": -3.353}, "HSE06_with_spin_orbit_shift": {"valence": -6.333, "conduction": -3.35}}, "edges_in_this_cell's_zone": ["0.28 Å⁻¹ from Γ", "Γ"], "gap_eV": 2.983, "least_direct_gap_eV": 3.05, "vacuum_rise_from_far_to_facing_side_eV": 0.0, "before_relaxing": {"symbols": ["Se", "Ga", "Ga", "Se"], "cell": [[3.7268, 0.0, 0.0], [-1.8634, 3.227503, 0.0], [0.0, 0.0, 18.655148]], "positions": [[0.0, 2.151669, 7.0], [0.0, 0.0, 8.107574], [0.0, 0.0, 10.547574], [0.0, 2.151669, 11.655148]]}, "relaxed": {"symbols": ["Se", "Ga", "Ga", "Se"], "cell": [[3.751026, 0.0, 0.0], [-1.875513, 3.248484, 0.0], [0.0, 0.0, 18.760122]], "positions": [[-0.0, 2.165656, 7.0], [-0.0, 0.0, 8.164081], [-0.0, 0.0, 10.596041], [-0.0, 2.165656, 11.760122]]}}, "alignment": "type II, with electrons in GaSe and holes in WSeTe, 1.35 eV apart", "barriers_from_first_into_second_eV": {"electron": -0.141, "hole": 1.631}, "stack": {"principal_strains": [[-0.0162, -0.0162], [0.0171, 0.0171]], "spacing_A": 3.713, "rigid_binding_meV_per_A2": 14.69, "rise_of_second_sheet_by_the_dipole_eV": 0.054, "before_relaxing": {"symbols": ["Se", "W", "Te", "Se", "W", "Te", "Se", "W", "Te", "Se", "W", "Te", "Se", "W", "Te", "Se", "W", "Te", "Se", "W", "Te", "Se", "W", "Te", "Se", "W", "Te", "Se", "Ga", "Ga", "Se", "Se", "Ga", "Ga", "Se", "Se", "Ga", "Ga", "Se", "Se", "Ga", "Ga", "Se", "Se", "Ga", "Ga", "Se", "Se", "Ga", "Ga", "Se", "Se", "Ga", "Ga", "Se"], "cell": [[10.093738, 0.0, 0.0], [-5.046869, 8.741433, 0.0], [0.0, 0.0, 25.660503]], "positions": [[0.0, 1.942541, 7.0], [0.0, 0.0, 8.614194], [0.0, 1.942541, 10.471381], [-1.68229, 4.856352, 7.0], [-1.68229, 2.913811, 8.614194], [-1.68229, 4.856352, 10.471381], [-3.364579, 7.770163, 7.0], [-3.364579, 5.827622, 8.614194], [-3.364579, 7.770163, 10.471381], [3.364579, 1.942541, 7.0], [3.364579, 0.0, 8.614194], [3.364579, 1.942541, 10.471381], [1.68229, 4.856352, 7.0], [1.68229, 2.913811, 8.614194], [1.68229, 4.856352, 10.471381], [0.0, 7.770163, 7.0], [0.0, 5.827622, 8.614194], [0.0, 7.770163, 10.471381], [6.729159, 1.942541, 7.0], [6.729159, 0.0, 8.614194], [6.729159, 1.942541, 10.471381], [5.046869, 4.856352, 7.0], [5.046869, 2.913811, 8.614194], [5.046869, 4.856352, 10.471381], [3.36458, 7.770163, 7.0], [3.36458, 5.827622, 8.614194], [3.36458, 7.770163, 10.471381], [4.635888, 1.002517, 18.660503], [6.798832, 1.418776, 17.496422], [6.798832, 1.418776, 15.064462], [4.635888, 1.002517, 13.900381], [3.914907, 4.748846, 18.660503], [6.077851, 5.165105, 17.496422], [6.077851, 5.165105, 15.064462], [3.914907, 4.748846, 13.900381], [1.030981, 2.251294, 18.660503], [3.193925, 2.667552, 17.496422], [3.193925, 2.667552, 15.064462], [1.030981, 2.251294, 13.900381], [3.193925, 8.495175, 18.660503], [0.31, 0.17, 17.496422], [0.31, 0.17, 15.064462], [3.193925, 8.495175, 13.900381], [0.31, 5.997622, 18.660503], [2.472944, 6.413881, 17.496422], [2.472944, 6.413881, 15.064462], [0.31, 5.997622, 13.900381], [7.519813, 3.50007, 18.660503], [-0.410981, 3.916329, 17.496422], [-0.410981, 3.916329, 15.064462], [7.519813, 3.50007, 13.900381], [-3.294906, 7.246398, 18.660503], [-1.131963, 7.662657, 17.496422], [-1.131963, 7.662657, 15.064462], [-3.294906, 7.246398, 13.900381]]}, "relaxed": {"symbols": ["Se", "W", "Te", "Se", "W", "Te", "Se", "W", "Te", "Se", "W", "Te", "Se", "W", "Te", "Se", "W", "Te", "Se", "W", "Te", "Se", "W", "Te", "Se", "W", "Te", "Se", "Ga", "Ga", "Se", "Se", "Ga", "Ga", "Se", "Se", "Ga", "Ga", "Se", "Se", "Ga", "Ga", "Se", "Se", "Ga", "Ga", "Se", "Se", "Ga", "Ga", "Se", "Se", "Ga", "Ga", "Se"], "cell": [[10.093738, 0.0, 0.0], [-5.046869, 8.741433, 0.0], [0.0, 0.0, 25.937285]], "positions": [[-0.002876, 1.946918, 7.003324], [-0.00249, 0.000814, 8.628537], [-0.0093, 1.938286, 10.516601], [-1.678496, 4.856935, 7.006042], [8.407186, 2.916257, 8.640744], [-1.681151, 4.861465, 10.52639], [-3.36168, 7.771798, 7.0], [-3.360462, 5.828725, 8.634965], [-3.366498, 7.777774, 10.506396], [3.364064, 1.945669, 7.006263], [3.367484, 0.003737, 8.637201], [3.360031, 1.945691, 10.524705], [1.68017, 4.854877, 7.006638], [1.679149, 2.914204, 8.640764], [1.684991, 4.853467, 10.528436], [0.000864, 7.768675, 7.006389], [0.002126, 5.827965, 8.644415], [-0.000276, 7.772459, 10.526297], [6.728076, 1.942269, 7.006961], [6.727784, -0.001375, 8.639155], [6.728273, 1.938413, 10.52663], [5.049285, 4.853505, 7.003963], [5.047436, 2.912522, 8.641617], [5.056252, 4.858654, 10.517394], [3.361261, 7.766752, 7.0013], [3.365233, 5.82163, 8.636387], [3.367907, 7.761683, 10.509764], [4.637162, 1.001234, 18.935891], [6.798995, 1.420519, 17.803209], [6.795951, 1.422545, 15.372638], [4.637527, 1.002777, 14.226674], [3.914426, 4.749502, 18.935688], [6.076838, 5.163333, 17.808069], [6.07552, 5.159007, 15.376389], [3.908563, 4.750153, 14.234504], [1.032183, 2.252482, 18.935485], [3.198004, 2.667945, 17.804623], [3.19446, 2.667285, 15.372486], [1.040705, 2.253121, 14.232616], [3.193519, 8.495375, 18.934747], [0.309596, 0.171227, 17.80623], [0.312665, 0.172688, 15.373182], [3.191751, 8.504228, 14.24324], [0.308266, 5.997047, 18.935188], [2.470322, 6.412753, 17.805862], [2.467905, 6.413922, 15.371198], [0.307763, 5.996084, 14.220885], [7.520994, 3.500011, 18.937285], [-0.410981, 3.915818, 17.802486], [-0.411132, 3.917113, 15.366312], [7.518184, 3.49698, 14.227988], [-3.293575, 7.246304, 18.932317], [-1.131009, 7.66376, 17.798505], [-1.1254, 7.661668, 15.365604], [-3.295546, 7.236429, 14.247817]]}}, "notes_on_the_results": {"warnings": ["One barrier is too near zero for this method to settle the type of alignment."]}, "run_times": ["r²SCAN+rVV10 relaxation of a free sheet in VASP, on 9×9 k-points, 2 runs (3 to 4 atoms): 320 to 325 s each on 16 vCPUs (AMD EPYC, Intel Xeon).", "r²SCAN and HSE06 bands of a free sheet in VASP, on 18×18 k-points (3 atoms): 241 s on 16 vCPUs (Intel Xeon).", "r²SCAN bands of a free sheet with spin–orbit coupling in VASP, on 36×36 k-points (3 atoms): 333 s on 16 vCPUs (AMD EPYC).", "r²SCAN and HSE06 bands of a free sheet in VASP, on 12×12 k-points (4 atoms): 232 s on 16 vCPUs (AMD EPYC).", "r²SCAN bands of a free sheet with spin–orbit coupling in VASP, on 24×24 k-points (4 atoms): 278 s on 16 vCPUs (AMD EPYC).", "r²SCAN+rVV10 search for the stack's spacing in VASP, on 2×2 k-points (55 atoms): 1,750 s on 16 vCPUs (AMD EPYC).", "r²SCAN+rVV10 relaxation of the stack in VASP, on 2×2 k-points (55 atoms): 1,978 s on 16 vCPUs (Intel Xeon).", "r²SCAN+rVV10 energy and dipole of the stack in VASP, on 2×2 k-points (55 atoms): 495 s on 16 vCPUs (AMD EPYC).", "r²SCAN+rVV10 energy and dipole of the stack's lower sheet in VASP, on 2×2 k-points (27 atoms): 495 s on 16 vCPUs (AMD EPYC).", "r²SCAN+rVV10 energy and dipole of the stack's upper sheet in VASP, on 2×2 k-points (28 atoms): 643 s on 16 vCPUs (AMD EPYC)."]}